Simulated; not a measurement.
{"formula": "BaCr2AsO10", "space_group": "P-1", "property": "elastic stiffness", "method": {"name": "r²SCAN, from the stresses under strains of about 1% with the atoms relaxed, at 0 K", "program": "dft", "known_error": "In our tests of r²SCAN on semiconductors and insulators without moments, the bulk modulus was typically 6% from the measured one (167 crystals), and the shear modulus 4%, mostly too high (57)."}, "notes": ["The constants are the independent ones, in Voigt's notation, with x along a and y in the plane of a and b.", "The first three moduli are a polycrystal's, as Hill's means of Reuss's and Voigt's bounds, and they give the sound speeds and the Debye temperature. The hydrostatic bulk modulus is a single crystal's, in the limit of zero pressure. The minimum conductivity is Cahill's estimate of what vibrations alone would carry in the same solid fully disordered, at high temperature, and isn't the crystal's.", "An elastically stable crystal can still have unstable vibrations.", "The remaining notes are on the crystal's structure and ground state.", "In a chromate or an alkali metal's vanadate, the gap in r²SCAN can be too wide, as four were by 15 to 23% in our tests."], "caution": "The crystal's structure or ground state is in some doubt; see the notes after the results.", "structure": {"cell": {"a": 7.413, "b": 7.959, "c": 8.327, "alpha": 119.79, "beta": 92.47, "gamma": 100.44}, "sites": [["Ba", "2i", 0.2189, 0.3435, 0.2911], ["Cr", "2i", 0.0791, 0.7745, 0.201], ["Cr", "2i", 0.2935, 0.8912, 0.7466], ["As", "2i", 0.3542, 0.2841, 0.7235], ["O", "2i", 0.0406, 0.6964, 0.9822], ["O", "2i", 0.1306, 0.3055, 0.7285], ["O", "2i", 0.1437, 0.0134, 0.3202], ["O", "2i", 0.1429, 0.6898, 0.5958], ["O", "2i", 0.2323, 0.6784, 0.2433], ["O", "2i", 0.2004, 0.0184, 0.9248], ["O", "2i", 0.3638, 0.0451, 0.6463], ["O", "2i", 0.4582, 0.3947, 0.9644], ["O", "2i", 0.4479, 0.3875, 0.6111], ["O", "2i", 0.4725, 0.8372, 0.8031]], "relaxed_in": "r²SCAN", "starting_structure": "a calculated one from the Alexandria database"}, "values": {"bulk_modulus_GPa": 35.8, "shear_modulus_GPa": 18.0, "young_modulus_GPa": 46.2, "poisson_ratio": 0.29, "elastically_stable": true, "elastic_constants_GPa": {"C11": 51.7, "C12": 26.4, "C13": 18.5, "C22": 80.2, "C23": 28.2, "C33": 60.1, "C44": 19.0, "C55": 16.4, "C66": 19.6, "C14": 0.3, "C15": -0.1, "C16": -1.3, "C24": 1.7, "C25": 1.8, "C26": 4.8, "C34": 8.2, "C35": 6.3, "C36": -0.8, "C45": -3.3, "C46": -1.7, "C56": -0.6}, "density_g_per_cm3": 3.82, "hydrostatic_bulk_modulus_GPa": 34.1, "bulk_modulus_bounds_GPa": [34.1, 37.6], "shear_modulus_bounds_GPa": [17.0, 18.9], "universal_anisotropy_index": 0.67, "bulk_over_shear_modulus": 1.99, "young_moduli_along_x_y_z_GPa": [40.5, 58.5, 41.8], "linear_compressibilities_along_x_y_z_per_TPa": [12.8, 4.25, 12.4], "longitudinal_sound_speed_km_per_s": 3.96, "transverse_sound_speed_km_per_s": 2.17, "mean_sound_speed_km_per_s": 2.42, "debye_temperature_K": 293, "minimum_lattice_thermal_conductivity_W_per_m_K": 0.77}, "ground_state": {"method": "r²SCAN", "program": "dft", "energy_above_hull_meV_per_atom": 57, "magnetic_order": "none"}, "notes_on_the_results": {"notes": ["The remaining notes are on the crystal's structure and ground state.", "The crystal's relaxation moved far from the starting structure."]}, "run_times": {"this_property": ["r²SCAN relaxation in a fixed cell for the elastic constants, 13 runs (28 atoms, 48 k-points): from 30 s (6 steps) to 1.9 min (8 steps) on 16 vCPUs, summing to 14 min."]}}